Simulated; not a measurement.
{"title": "Diffusion of Zr through hexagonal MoC, by Mo vacancies", "series": ["Guests in hexagonal MoC, on the Mo site", "Zr in conducting carbides, on a metal's site"], "method": "Plane-wave PAW DFT in our DFT code, in a neutral periodic cell of the ideal crystal, of fixed size, at 0 K, with no zero-point energy or spin–orbit coupling. The learned potential PET-OMat-S 1.0 proposed starting structures, and gives none of the values. r²SCAN relaxed them with quicker settings: a 2×2×2 k-mesh, a smearing of 0.2 eV, coarser grids, larger cores for a host's late metals, and plane waves that fade out around 390 eV. r²SCAN's energies are single points at those structures, on a 6×6×6 mesh (interpolated from a coarser one) with that cutoff at 450 eV and a search for lower electronic and magnetic states, and are extrapolated from a smearing of 0.1 eV to none. PBEsol, RPBE and optB86b-vdW gave single points on the coarse mesh, with spin only where r²SCAN has moments and with those structures stretched to each one's own lattice, and take r²SCAN's correction for the mesh.", "search": "The potential found 33 forms and tried 126 paths between them. r²SCAN then made 21 relaxations, screened the saddles that could matter by single points, and made 13 climbing-image elastic bands, from bent starts. No saddle's vibrations were calculated. The search allows one vacancy, within 5.1 Å of the guest, and at most one host atom on a wrong site, so it leaves out clusters of vacancies. This is diffusion through the perfect lattice, while in a real film grain boundaries are often much faster.", "definitions": "The migration barrier is the highest saddle of the lowest path found on which the guest can travel without end, over the defect's lowest form. The pair has to travel as a whole, so the vacancy must also get round the guest, or leave it and come back. A binding energy is positive where the two attract. The activation energies are the highest saddle over the lone guest on its site, with and without the cost of making the vacancy, and hold at low temperature while few guests are paired. But where a vacancy costs less than the binding energy, most guests on these sites are paired in equilibrium, so the one with equilibrium vacancies counts from the pair, and equals the migration barrier. Clusters aren't allowed for. A guest that prefers another sort of site has to pay that difference too. A removed host atom goes to a reservoir at either of two limits. Each is where the host meets that pure element (body-centred cubic Mo; diamond) or, if that comes first, where the other element's vacancies cost nothing. Each method has its own limits, which are named as in r²SCAN. These are outer bounds, which ignore antisites, the host's other compounds and any that the guest would form. A relaxation volume is by how much the defect would swell the crystal at a fixed shape (which the bulk modulus also assumes), and directions are on the conventional cell's three axes.", "known_errors": "Against measurements, the main method's activation energies with equilibrium vacancies, taken at a pure element's chemical potential or midway between the two and not at these records' narrower limits, were 51% off on average (2.25 eV, and at worst 101% too high, for Mo in MoSi₂) for 10 cases in TiC, ZrC, NbC, NiAl, MoSi₂, TiSi₂, CoSi₂ and TiN, and 9 were too high. That misses our mark for the values. The other functionals erred alike. The cell's size and the search's limits explain a part. The rest, which wasn't tested, is probably that real samples are off stoichiometry, and diffuse by clusters of defects or along boundaries. So diffusion in a real film may be many decades faster. The barrier wasn't checked apart from the other terms. In tests, a final mesh 1.6 times as dense moved 9 barriers by 0.01 eV on average (0.4% of their size, and 0.03 eV at most), and 21 vacancies' formation energies by 0.03 eV on average (1.4% of their size, and 0.13 eV at most). Cells of twice the size moved 14 barriers by 0.09 eV on average (3.0% of their size, and 0.39 eV at most), and 12 vacancies' formation energies by 0.07 eV on average (2.3% of their size, and 0.29 eV at most). VASP in our DFT code's place moved 7 barriers by 0.01 eV on average (0.3% of their size, and 0.02 eV at most), and 4 vacancies' formation energies by 0.01 eV on average (0.3% of their size, and 0.02 eV at most). The search can miss a lower path or form. Of 53 routes that a test searched again, twice as hard and with other potentials, 4 ended with a saddle or a resting form over 0.1 eV lower, and 2 with one that much higher, by up to 23% of the barrier. Binding energies are less sure in proportion. The denser mesh moved 7 of them by 0.03 eV on average (9% of their size, and 0.06 eV at most), and the larger cells moved 10 by 0.04 eV (10%, and 0.14 eV at most).", "host": {"name": "hexagonal MoC", "structure": "WC type", "space_group": "P-6m2 (187)", "r²SCAN lattice constants, Å": [2.912, 2.912, 2.817], "r²SCAN bulk modulus, GPa": 365, "supercell": "128 sites, at least 11.27 Å from their images", "formation energy, eV per atom": {"r²SCAN": -0.21, "PBEsol": -0.23, "RPBE": -0.18, "optB86b-vdW": -0.23}, "r²SCAN mean Bader charges, e": {"Mo": 1.34, "C": -1.34}, "r²SCAN chemical potentials, in eV from the pure elements'": {"Mo-rich": {"Mo": 0.0, "C": -0.43}, "C-rich": {"Mo": -0.43, "C": 0.0}}}, "values": {"migration barrier, eV": {"r²SCAN": 3.02, "PBEsol": 3.18, "RPBE": 2.94, "optB86b-vdW": 3.08}, "vacancy's formation energy, eV": {"against pure Mo": {"r²SCAN": 5.99, "PBEsol": 6.28, "RPBE": 5.59, "optB86b-vdW": 6.09}, "Mo-rich": {"r²SCAN": 5.99, "PBEsol": 6.28, "RPBE": 5.59, "optB86b-vdW": 6.09}, "C-rich": {"r²SCAN": 5.56, "PBEsol": 5.83, "RPBE": 5.22, "optB86b-vdW": 5.64}}, "activation energy with equilibrium vacancies, eV": {"Mo-rich": {"r²SCAN": 8.48, "PBEsol": 8.94, "RPBE": 8.05, "optB86b-vdW": 8.69}, "C-rich": {"r²SCAN": 8.05, "PBEsol": 8.49, "RPBE": 7.68, "optB86b-vdW": 8.24}}, "binding energy of the lowest pair, eV": {"r²SCAN": 0.53, "PBEsol": 0.52, "RPBE": 0.48, "optB86b-vdW": 0.47}, "activation energy at a fixed concentration of vacancies, eV": {"r²SCAN": 2.48, "PBEsol": 2.66, "RPBE": 2.46, "optB86b-vdW": 2.61}, "r²SCAN binding energy of a pair 5.04 Å apart, partly with the quicker settings, eV": 0.1, "the path's highest hop that moves the guest": {"in which": "the guest moves 2.71 Å", "its top over the lowest pair, eV": {"r²SCAN": 1.51, "PBEsol": 1.61, "RPBE": 1.49, "optB86b-vdW": 1.57}}, "directions": "That barrier is for travel within the (0 0 1) plane or any equivalent. A vacancy that goes further than 5.1 Å from the guest wasn't tried, and might open more directions at that barrier.", "migration barrier in all three dimensions (an upper bound), eV": {"r²SCAN": 3.08, "PBEsol": 3.18, "RPBE": 2.95, "optB86b-vdW": 3.08}, "agreement": "r²SCAN, PBEsol, RPBE and optB86b-vdW put the migration barrier from 2.94 to 3.18 eV, a spread of 8% of r²SCAN's value."}, "rates": {"about": "Each is log₁₀ of a rate in s⁻¹, as ν exp(−E/kT) with that functional's energy. ν is 4.3 THz, the frequency in a sine-shaped well of the limiting hop's r²SCAN height, length and mass. That leaves out the entropy and the number of equivalent hops, which can add two or more decades, and an error of 0.1 eV is 0.75 decades at 400 °C.", "one pair's passages over the highest saddle": {"100 °C": {"r²SCAN": -28.1, "PBEsol": -30.3, "RPBE": -27.1, "optB86b-vdW": -28.9}, "400 °C": {"r²SCAN": -9.9, "PBEsol": -11.2, "RPBE": -9.4, "optB86b-vdW": -10.4}, "800 °C": {"r²SCAN": -1.5, "PBEsol": -2.3, "RPBE": -1.2, "optB86b-vdW": -1.8}}}, "the lowest form, in r²SCAN": {"form": "The guest is on a site of Mo, 0.1 Å from its centre. Empty site: Mo (2.8 Å from the guest).", "guest's nearest atoms' distances, Å": {"C": [2.23, 2.23, 2.29, 2.29, 2.32, 2.32], "Mo": [2.83, 2.83, 2.85]}, "guest's Bader charge, e": 1.87, "guest's Bader volume, Å³": 10.9, "guest's moment, μB": 0.0, "relaxation volume, Å³": 3.2, "atoms around the guest (x y z from it, Å)": "C 1.48 -0.67 1.54; C 1.48 -0.67 -1.54; C -1.57 -0.79 -1.47; C -1.57 -0.79 1.47; C -0.06 1.80 -1.46; C -0.06 1.79 1.46; Mo -0.06 0.09 -2.83; Mo -0.06 0.09 2.83; Mo 2.85 0.08 0.00; Mo -1.54 -2.49 0.00; Mo 1.40 2.61 0.00; Mo -3.00 0.08 0.00; Mo -1.52 2.62 0.00"}, "the highest saddle, in r²SCAN": {"on a hop in which": "an atom of Mo moves 2.84 Å", "that atom's nearest atoms' distances, Å": {"C": [1.95, 1.96, 2.44, 2.44, 2.46, 2.46], "Mo": [2.45]}, "guest's nearest atoms' distances, Å": {"C": [2.23, 2.23, 2.29, 2.3, 2.32, 2.32], "Mo": [2.84, 2.84, 2.86]}, "guest's Bader charge, e": 1.87, "guest's Bader volume, Å³": 10.8, "guest's moment, μB": 0.0, "relaxation volume, Å³": 5.6, "atoms around the guest (x y z from it, Å)": "C -1.48 -0.63 -1.54; C -1.48 -0.63 1.55; C 1.59 -0.77 -1.46; C 1.59 -0.77 1.46; C 0.05 1.80 -1.46; C 0.05 1.80 1.46; Mo 0.06 0.10 -2.84; Mo 0.06 0.10 2.84; Mo -2.86 0.10 0.00; Mo 1.60 -2.43 0.00; Mo -1.41 2.62 0.00; Mo 1.49 2.59 0.00; Mo 3.01 0.10 0.00"}, "path": {"about": "Energies here are r²SCAN's with the quicker settings, over form A, which is the lowest with the final ones. These hops can be repeated without end, and each round advances the guest by 2.52 Å along [1 -1 0] on average.", "forms": {"A": {"energy, eV": 0.0, "form": "The guest is on a site of Mo, 0.1 Å from its centre. Empty site: Mo (2.8 Å from the guest)."}, "B": {"energy, eV": 0.43, "form": "The guest is on a site of Mo, 0.01 Å from its centre. Empty site: Mo (5.0 Å from the guest)."}}, "hops": [{"from": "A", "to": "B", "in which": "an atom of Mo moves 2.84 Å", "top, eV": 3.02}, {"from": "B", "to": "A", "in which": "an atom of Mo moves 2.84 Å", "top, eV": 3.02}, {"from": "A", "to": "A", "in which": "an atom of Mo moves 2.9 Å", "top, eV": 2.86}, {"from": "A", "to": "A", "in which": "the guest moves 2.71 Å", "top, eV": 1.5}]}, "run_times": ["r²SCAN relaxation of the perfect supercell, in our DFT code (128 atoms): 54 s on 16 vCPUs (AMD EPYC).", "r²SCAN single points at the full cutoff, on the fine mesh with a search for lower electronic states, and on the coarse mesh, in our DFT code, 2 runs (127 to 128 atoms): 450 to 935 s each on 16 vCPUs (AMD EPYC, Intel Xeon).", "single points in PBEsol, RPBE, optB86b-vdW, in our DFT code, 2 runs (127 to 128 atoms): 96 to 112 s each on 8 vCPUs (AMD EPYC).", "relaxations of a reference crystal or molecule in each functional, in our DFT code, 8 runs (1 to 8 atoms): 5 to 15 s each on 8 vCPUs (AMD EPYC).", "a search for forms and paths with the learned potential PET-OMat-S 1.0, which only proposes structures (127 atoms): 1,385 s on 8 vCPUs (Intel Xeon).", "a stretch of the search for the lowest path, which is many r²SCAN relaxations and elastic bands, in our DFT code (127 atoms): 283 s on one H100.", "r²SCAN single points at the full cutoff, on the fine mesh with a search for lower electronic states, and on the coarse mesh, in our DFT code, 7 runs (127 to 128 atoms): 29 to 35 s each on one H100.", "single points in PBEsol, RPBE, optB86b-vdW, in our DFT code, 2 runs (127 to 128 atoms): 12 to 47 s each on one H100.", "a search for single sites' forms with the learned potential PET-OMat-S 1.0, which only proposes structures, 2 runs (127 to 128 atoms): 61 to 419 s each on 4 vCPUs (AMD EPYC).", "r²SCAN relaxations of one site, in our DFT code, 2 runs (127 to 128 atoms): 90 to 503 s each on 8 vCPUs (AMD EPYC, AMD EPYC 9755)."]}